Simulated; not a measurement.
{"formula": "LaSc2Ir2", "space_group": "I4/mmm", "property": "plasma frequency and Fermi velocity", "method": {"name": "r²SCAN", "program": "The DFT code and BoltzTraP2 26.3.1", "known_error": "In our tests on 28 metals, its plasma frequencies missed the measured ones by 13% in the median and were mostly too high, most of all in the magnets Fe and FeSn, at 1.7 and 2.6 times the measured."}, "notes": ["BoltzTraP2 interpolated the bands from 180 irreducible k-points. The sums over the Fermi surface are at 300 K, without spin–orbit coupling. The plasma frequency is Drude's, unscreened. All electrons are taken to have one mean free path λ, which isn't calculated. Correlations that make electrons heavier are left out."], "structure": {"cell": {"a": 4.312, "c": 11.84}, "sites": [["La", "2a", 0, 0, 0], ["Sc", "4d", 0, 0.5, 0.25], ["Ir", "4e", 0, 0, 0.3885]], "relaxed_in": "r²SCAN", "starting_structure": "a calculated one from the Alexandria database"}, "values": {"plasma_frequency_eV": 3.49, "rms_fermi_velocity_1e5_m_per_s": 4.22, "resistivity_times_mean_free_path_1e-16_ohm_m2": 18.1, "lowest_plasma_frequency_eV": 3.38, "highest_plasma_frequency_eV": 3.72, "resistivity_times_mean_free_path_along_best_axis_1e-16_ohm_m2": 14.7, "resistivity_times_mean_free_path_along_worst_axis_1e-16_ohm_m2": 20.5}, "ground_state": {"method": "r²SCAN", "program": "dft", "energy_above_hull_meV_per_atom": 36, "magnetic_order": "none"}, "notes_on_the_results": {"notes": ["The plasma frequency is 3.38 eV in the ab plane and 3.72 along c, with a root mean square of 3.49. On their own k-mesh, these sums have 0.58 states per eV and atom at the Fermi level.", "The resistivity times λ is 20.5 × 10⁻¹⁶ Ω m² in the ab plane and 14.7 along c, with a harmonic mean of 18.1."]}, "run_times": {"this_property": ["r²SCAN single point with band energies, 3 runs (5 atoms, 400 k-points): from 12 s (bands at 87 k-points) to 17 s (bands at 320 k-points) on 4 vCPUs (AMD EPYC), summing to 44 s.", "BoltzTraP2, band interpolation and Boltzmann transport, 2 runs (5 atoms, 4 bands): 4 s (87 irreducible k-points) and 4 s (180 irreducible k-points) on 4 vCPUs (AMD EPYC).", "Together these used 3.5 vCPU-minutes."]}}